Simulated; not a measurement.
{"formula": "La3Ru2Ge4", "space_group": "C2/m", "property": "orbital make-up of the electronic states", "method": {"name": "r²SCAN, with Löwdin's projections of the states", "program": "our DFT code", "known_error": "In our tests on 61 crystals, our DFT code and VASP agreed within 0.05 eV on a centre and 1 point on a share nine times in ten, but another choice of orbitals often changes a share by 10 to 60% of itself, and typically moves a centre by 0.1 eV, or by 0.3 for an early metal's d and 0.7 for a metal's p."}, "notes": ["Our DFT code projects the states on free atoms' orbitals, made orthogonal by Löwdin's method, and our own script averages over energy, so counts and shares are approximate.", "A shell's centre is the mean energy of the middle 80% of its filled states, over all its element's atoms, and its marks are the means around their 10% and 90% points. Its count includes its share of the bonds, so a formally empty shell has one too.", "Energies are from the Fermi level, and states are counted down to −12 eV, or −17 for La 5d, Ge 4s and Ge 4p. A shell may have gaps between its marks, so its centre is a mean and needn't be a level. Weight in a distant band can pull a mark far out, and the centre too.", "Densities of states are of both spins, and are converged to about 5%, except beside narrow peaks and in dips. Those at the Fermi level are averaged over about 0.1 eV, so beside a steep edge they take in its tail.", "The rest of the states lies in shells that aren't named, such as most elements' outer s, or in no orbital, as between the atoms. Most metals' empty p shells aren't projected on, so their neighbours' counts and shares take in part of that weight.", "The d shell of La is wide enough to take in part of the neighbours' states, so its weight in the filled states and at the Fermi level can be too high.", "The f shell of La is empty in the free atom, so its count is mixed in from other states, and its weight in the filled states and at the Fermi level depends much on the projection."], "structure": {"cell": {"a": 11.475, "b": 4.377, "c": 8.477, "beta": 108.65}, "sites": [["La", "2a", 0, 0, 0], ["La", "4i", 0.3847, 0, 0.3063], ["Ru", "4i", 0.3056, 0, 0.6376], ["Ge", "4i", 0.1107, 0, 0.3979], ["Ge", "4i", 0.2882, 0, 0.9188]], "relaxed_in": "r²SCAN", "starting_structure": "a calculated one, made by putting other elements into a structure from the Materials Project or the Crystallography Open Database and relaxing it with the learned potential PET-OMat"}, "values": {"filled_shells": {"La 5d": {"electrons_per_atom": 2.1, "centre_eV": -2.35, "lower_mark_eV": -7.6, "upper_mark_eV": -0.4}, "La 4f": {"electrons_per_atom": 0.2, "centre_eV": -1.61, "lower_mark_eV": -4.8, "upper_mark_eV": -0.2}, "Ru 4d": {"electrons_per_atom": 7.4, "centre_eV": -2.22, "lower_mark_eV": -4.2, "upper_mark_eV": -0.7}, "Ge 4s": {"electrons_per_atom": 1.4, "centre_eV": -8.56, "lower_mark_eV": -9.5, "upper_mark_eV": -5.2}, "Ge 4p": {"electrons_per_atom": 2.7, "centre_eV": -2.63, "lower_mark_eV": -4.8, "upper_mark_eV": -0.7}}, "states_at_the_fermi_level_per_eV_per_atom": 0.54, "mean_states_per_eV_per_atom_in_ranges_from_the_fermi_level": {"−1.5 to 0 eV": 0.78, "−0.3 to 0 eV": 0.55, "0 to 0.3 eV": 0.6, "0 to 1.5 eV": 0.6}, "shares_at_the_fermi_level_percent": {"La 5d": 34, "Ru 4d": 32, "Ge 4p": 22, "La 4f": 5, "Ge 4s": 3, "the rest": 5}, "states_at_the_fermi_level_per_eV_per_atom_of_its_element": {"La 5d": 0.55, "La 4f": 0.082, "Ru 4d": 0.77, "Ge 4s": 0.032, "Ge 4p": 0.27}}, "ground_state": {"method": "r²SCAN", "program": "our DFT code", "energy_above_hull_meV_per_atom": 43, "magnetic_order": "none"}, "notes_on_the_results": {"notes": ["Within 1.5 eV of the Fermi level the density of states, per eV and atom and averaged over about 0.1 eV, is highest (0.92) at −0.55 eV. Within 1.5 eV of the Fermi level it is lowest (0.41) at +0.55 eV."]}, "run_times": {"this_property": ["Our DFT code, r²SCAN single point with density of states (9 atoms, 405 k-points, 2,048-point k-mesh for the density of states): 53 s on 16 vCPUs (AMD EPYC)."]}}